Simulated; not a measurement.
{"material": "Re(0001) on NbB(010) (CrB structure)", "family": "metal films on borides", "design": {"metal": "Re(0001)", "substrate": "NbB(010)"}, "interface": "Re(0001) on NbB(010) (CrB structure)", "metal_structure": "hcp", "model": "A clean film on a clean face, at 0 K. It is strained to a common cell with at least six of its atoms to a layer, and never to a smaller one or a multiple of that, even where the two lattices match, so it usually meets the face at many different sites. The work of adhesion is the work to part them, or twice the metal's surface energy if that is less. The contact angle follows from it by the Young–Dupré equation.", "method": "r²SCAN+rVV10 with PAW at 450 eV, in the DFT code. The learned potential PET-MAD searched for the face's reconstruction and the film's placing, and DFT relaxed the lowest that it found, with the ceramic's lower half held and the film's outer layers rigid. There is no dipole correction. Each material's crystal and surface energy, and an insulator's band edges, were calculated once beforehand, and aren't among this design's timed runs.", "check_against_measurements": {"summary": "The work of adhesion was compared with published wetting, mostly read at second hand (Samsonov 1973, Passerone 2006 and 2007, and others). Nearly all is of liquid drops, whose works were divided by 0.78, the median ratio of the liquids' measured tensions to the calculated surface energies. On 18 pairs, changes were 1.21 J/m² off, against 1.36 for predicting none. All 18 were calculated to wet fully, though 13 were measured at over 90°, perhaps on oxidised faces. Each value is then twice the metal's surface energy, whatever the substrate. With one disputed pair, Cu on TiB₂, the method is no better than predicting no change. The height is unchecked. Those pairs are all on TiB₂, ZrB₂ and HfB₂, so the other borides are unchecked, as are films of Sb, Bi and compounds.", "properties": {"work of adhesion": {"bar": "missed, with an error in a change of 1.21 J/m² where at most 0.45 was allowed, and 55% of signs right where 80% were needed", "least_change_taken_as_resolved": "1.3 J/m²"}}}, "work_of_adhesion_J_per_m2": 4.84, "work_to_part_J_per_m2": 4.84, "work_to_part_before_sides_relax_J_per_m2": 5.31, "work_to_part_by_PET_MAD_J_per_m2": 4.5, "given_back_as_sides_relax_J_per_m2": {"film": 0.34, "ceramic": 0.13}, "contact_angle_degrees": 59, "metal_surface_energy_J_per_m2": 3.21, "ceramic_surface_energy_mean_of_both_faces_J_per_m2": 3.72, "first_layer_above_highest_ceramic_atom_angstrom": 2.28, "first_layer_to_nearest_ceramic_atom": {"Re–Nb": {"least_angstrom": 2.6, "mean_angstrom": 2.71, "film_atoms": 11, "film_atoms_near_the_least": 10, "near_means_within_angstrom": 0.35}, "Re–B": {"least_angstrom": 2.89, "mean_angstrom": 3.43, "film_atoms": 11, "film_atoms_near_the_least": 3, "near_means_within_angstrom": 0.35}}, "in_the_top_angstrom_of_a_cell_of_the_bare_face": "1 Nb and 1 B", "area_angstrom2": 72.9, "film_principal_strains": [0.0368, -0.0256], "angle_as_laid_between_film_shortest_in_plane_bond_and_face_shortest_repeat_degrees": 24.8, "k_mesh": [4, 3, 1], "crystals": ["NbB is indexed in Cmcm, with a = 3.293 Å, b = 8.729 Å, c = 3.163 Å, as DFT relaxed it. It started from the Crystallography Open Database's entry 1511254, which PET-MAD relaxed first."], "structure_relaxed_by_PET_MAD": {"cell_angstrom": [[-6.586, 3.163, 0.0], [-3.293, -9.489, 0.0], [0.0, 0.0, 26.924]], "elements": ["Nb", "Nb", "Nb", "Nb", "Nb", "Nb", "Nb", "B", "B", "B", "B", "B", "B", "B", "B", "B", "B", "B", "B", "B", "B", "Nb", "Nb", "Nb", "Nb", "Nb", "Nb", "Nb", "Nb", "Nb", "Nb", "Nb", "Nb", "Nb", "Nb", "B", "B", "B", "B", "B", "B", "B", "B", "B", "B", "B", "B", "B", "B", "Nb", "Nb", "Nb", "Nb", "Nb", "Nb", "Nb", "Re", "Re", "Re", "Re", "Re", "Re", "Re", "Re", "Re", "Re", "Re", "Re", "Re", "Re", "Re", "Re", "Re", "Re", "Re", "Re", "Re", "Re", "Re", "Re", "Re", "Re", "Re", "Re", "Re", "Re", "Re", "Re", "Re", "Re", "Re", "Re", "Re", "Re", "Re", "Re", "Re", "Re", "Re", "Re"], "positions_angstrom": [[-3.293, -3.955, 5.5], [-6.586, -3.955, 5.5], [-3.293, -0.792, 5.5], [-6.586, -0.792, 5.5], [-3.293, -7.118, 5.5], [-6.586, -7.118, 5.5], [-6.586, 2.371, 5.5], [-4.94, -5.536, 6.255], [-8.233, -5.536, 6.255], [-4.94, -2.373, 6.255], [-8.233, -2.373, 6.255], [-1.647, 0.79, 6.255], [-4.94, 0.79, 6.255], [-1.647, -2.373, 6.255], [-4.939, -3.954, 7.205], [-8.232, -3.954, 7.205], [-4.939, -0.791, 7.205], [-1.646, -3.954, 7.205], [-4.939, -7.117, 7.205], [-4.939, 2.372, 7.205], [-1.646, -0.791, 7.205], [-3.293, -5.535, 7.985], [-6.586, -5.535, 7.985], [-3.293, -2.372, 7.985], [-6.586, -2.372, 7.985], [-3.293, -8.698, 7.985], [-3.293, 0.791, 7.985], [-6.586, 0.791, 7.985], [-4.93, -3.96, 9.819], [-8.219, -3.957, 9.805], [-4.951, -0.782, 9.813], [-1.65, -3.946, 9.832], [-4.941, -7.113, 9.841], [-4.94, 2.372, 9.872], [-1.65, -0.789, 9.83], [-3.255, -5.534, 10.61], [-6.57, -5.536, 10.63], [-3.326, -2.37, 10.616], [-6.575, -2.371, 10.605], [-3.289, -8.698, 10.605], [-3.296, 0.795, 10.62], [-6.616, 0.793, 10.639], [-3.29, -3.958, 11.517], [-6.562, -3.966, 11.494], [-3.322, -0.775, 11.498], [-6.603, -0.785, 11.506], [-3.258, -7.122, 11.503], [-6.579, -7.111, 11.635], [-6.604, 2.375, 11.594], [-4.873, -5.588, 12.402], [-8.237, -5.521, 12.406], [-4.978, -2.358, 12.456], [-8.165, -2.439, 12.436], [-1.635, 0.804, 12.389], [-4.955, 0.806, 12.402], [-1.727, -2.299, 12.438], [-10.63, -4.22, 14.662], [-8.001, -4.497, 14.834], [-11.94, -1.578, 14.814], [-12.238, -6.635, 14.723], [-9.571, -6.954, 14.497], [-13.352, -3.985, 14.463], [-13.603, -8.905, 14.859], [-10.891, -9.28, 14.86], [-14.848, -6.391, 14.862], [-12.553, -11.397, 14.799], [-9.794, -11.76, 14.83], [-12.13, -4.952, 16.813], [-9.449, -5.291, 16.902], [-13.331, -2.433, 16.944], [-13.597, -7.273, 17.03], [-10.913, -7.538, 16.919], [-8.233, -7.798, 16.848], [-15.116, -9.576, 17.018], [-12.411, -9.874, 17.049], [-9.709, -10.155, 17.049], [-10.65, -2.694, 16.956], [-11.249, -12.441, 16.985], [-10.708, -4.294, 19.199], [-8.014, -4.582, 19.199], [-11.906, -1.707, 19.199], [-12.205, -6.595, 19.199], [-9.511, -6.882, 19.199], [-13.402, -4.007, 19.199], [-13.702, -8.895, 19.199], [-11.007, -9.183, 19.199], [-14.899, -6.307, 19.199], [-12.504, -11.483, 19.199], [-9.81, -11.771, 19.199], [-12.105, -4.966, 21.424], [-9.411, -5.253, 21.424], [-13.302, -2.378, 21.424], [-13.602, -7.266, 21.424], [-10.908, -7.553, 21.424], [-8.213, -7.841, 21.424], [-15.099, -9.566, 21.424], [-12.404, -9.854, 21.424], [-9.71, -10.141, 21.424], [-10.608, -2.665, 21.424], [-11.207, -12.442, 21.424]]}, "structure_relaxed_by_DFT": {"cell_angstrom": [[-6.586, 3.163, 0.0], [-3.293, -9.489, 0.0], [0.0, 0.0, 26.924]], "elements": ["Nb", "Nb", "Nb", "Nb", "Nb", "Nb", "Nb", "B", "B", "B", "B", "B", "B", "B", "B", "B", "B", "B", "B", "B", "B", "Nb", "Nb", "Nb", "Nb", "Nb", "Nb", "Nb", "Nb", "Nb", "Nb", "Nb", "Nb", "Nb", "Nb", "B", "B", "B", "B", "B", "B", "B", "B", "B", "B", "B", "B", "B", "B", "Nb", "Nb", "Nb", "Nb", "Nb", "Nb", "Nb", "Re", "Re", "Re", "Re", "Re", "Re", "Re", "Re", "Re", "Re", "Re", "Re", "Re", "Re", "Re", "Re", "Re", "Re", "Re", "Re", "Re", "Re", "Re", "Re", "Re", "Re", "Re", "Re", "Re", "Re", "Re", "Re", "Re", "Re", "Re", "Re", "Re", "Re", "Re", "Re", "Re", "Re", "Re", "Re"], "positions_angstrom": [[-3.293, -3.955, 5.5], [-6.586, -3.955, 5.5], [-3.293, -0.792, 5.5], [-6.586, -0.792, 5.5], [-3.293, -7.118, 5.5], [-6.586, -7.118, 5.5], [-6.586, 2.371, 5.5], [-4.94, -5.536, 6.255], [-8.233, -5.536, 6.255], [-4.94, -2.373, 6.255], [-8.233, -2.373, 6.255], [-1.647, 0.79, 6.255], [-4.94, 0.79, 6.255], [-1.647, -2.373, 6.255], [-4.939, -3.954, 7.205], [-8.232, -3.954, 7.205], [-4.939, -0.791, 7.205], [-1.646, -3.954, 7.205], [-4.939, -7.117, 7.205], [-4.939, 2.372, 7.205], [-1.646, -0.791, 7.205], [-3.293, -5.535, 7.985], [-6.586, -5.535, 7.985], [-3.293, -2.372, 7.985], [-6.586, -2.372, 7.985], [-3.293, -8.698, 7.985], [-3.293, 0.791, 7.985], [-6.586, 0.791, 7.985], [-4.934, -3.956, 9.867], [-8.227, -3.958, 9.847], [-4.953, -0.78, 9.844], [-1.655, -3.948, 9.876], [-4.937, -7.108, 9.87], [-4.946, 2.371, 9.899], [-1.652, -0.785, 9.85], [-3.258, -5.53, 10.643], [-6.577, -5.531, 10.637], [-3.327, -2.367, 10.631], [-6.581, -2.37, 10.626], [-3.297, -8.696, 10.614], [-3.295, 0.795, 10.624], [-6.622, 0.792, 10.643], [-3.294, -3.952, 11.556], [-6.566, -3.962, 11.538], [-3.322, -0.775, 11.521], [-6.606, -0.782, 11.532], [-3.264, -7.122, 11.542], [-6.58, -7.113, 11.623], [-6.618, 2.375, 11.601], [-4.903, -5.588, 12.419], [-8.251, -5.535, 12.408], [-4.977, -2.331, 12.466], [-8.168, -2.442, 12.466], [-1.635, 0.799, 12.4], [-4.956, 0.803, 12.414], [-1.728, -2.286, 12.445], [-10.607, -4.232, 14.647], [-7.99, -4.525, 14.835], [-11.922, -1.602, 14.847], [-12.267, -6.656, 14.714], [-9.57, -6.944, 14.494], [-13.352, -3.988, 14.505], [-13.594, -8.951, 14.832], [-10.864, -9.3, 14.838], [-14.841, -6.425, 14.853], [-12.533, -11.422, 14.828], [-9.779, -11.781, 14.836], [-12.135, -4.993, 16.784], [-9.449, -5.325, 16.843], [-13.337, -2.485, 16.908], [-13.605, -7.314, 16.975], [-10.916, -7.553, 16.857], [-8.238, -7.844, 16.796], [-15.118, -9.613, 16.967], [-12.414, -9.884, 16.976], [-9.724, -10.188, 16.995], [-10.641, -2.743, 16.91], [-11.235, -12.483, 16.94], [-10.682, -4.317, 19.167], [-7.988, -4.605, 19.167], [-11.88, -1.729, 19.167], [-12.179, -6.618, 19.167], [-9.485, -6.905, 19.167], [-13.376, -4.03, 19.167], [-13.676, -8.918, 19.167], [-10.981, -9.206, 19.167], [-14.873, -6.33, 19.167], [-12.478, -11.506, 19.167], [-9.784, -11.793, 19.167], [-12.079, -4.988, 21.392], [-9.385, -5.276, 21.392], [-13.276, -2.4, 21.392], [-13.576, -7.288, 21.392], [-10.882, -7.576, 21.392], [-8.187, -7.864, 21.392], [-15.073, -9.589, 21.392], [-12.378, -9.876, 21.392], [-9.684, -10.164, 21.392], [-10.582, -2.688, 21.392], [-11.181, -12.464, 21.392]]}, "run_times": ["search of a film's placings with PET-MAD (100 atoms): 48 s on 16 vCPUs (AMD EPYC).", "r²SCAN+rVV10 relaxation of a slab, 5 runs (44 to 100 atoms): 36 to 343 s each on 16 vCPUs (AMD EPYC, Intel Xeon)."]}